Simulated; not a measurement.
{"formula": "Ca2Ag3Al5", "space_group": "Ibam", "property": "electric field gradients and quadrupole couplings", "method": {"name": "r²SCAN", "program": "dft", "known_error": "In our tests on 74 crystals, 83 quadrupole couplings of various elements lay typically 10% from the measured ones, and within 25% four times in five, though small ones can be far off."}, "notes": ["The gradients are for atoms at rest. Vzz is the tensor's principal value of largest size. A coupling is the size of eQVzz/h, for the isotope's tabulated quadrupole moment Q (Stone, IAEA, INDC(NDS)-0833, 2021). A site's number counts its element's sites in the structure's order."], "caution": "Some of these results are doubtful; see the notes after them.", "values": {"sites": {"Ca": {"Vzz_1e21_V_per_m2": 1.38, "asymmetry": 0.11, "isotope": "43Ca", "quadrupole_coupling_size_MHz": 1.36, "highest_NQR_line_MHz": 0.291}, "Ag1": {"Vzz_1e21_V_per_m2": null}, "Ag2": {"Vzz_1e21_V_per_m2": -2.92, "asymmetry": 0.27}, "Al1": {"Vzz_1e21_V_per_m2": -0.65, "asymmetry": 0.02, "Vzz_axis": "along a", "isotope": "27Al", "quadrupole_coupling_size_MHz": 2.29, "highest_NQR_line_MHz": 0.688}, "Al2": {"Vzz_1e21_V_per_m2": -0.98, "asymmetry": 0.1, "Vzz_axis": "at 62° to its shortest bond (to Ag)", "isotope": "27Al", "quadrupole_coupling_size_MHz": 3.48, "highest_NQR_line_MHz": 1.04}, "Al3": {"Vzz_1e21_V_per_m2": -0.81, "asymmetry": 0.01, "Vzz_axis": "at 21° to its shortest bond (to Ag)", "isotope": "27Al", "quadrupole_coupling_size_MHz": 2.89, "highest_NQR_line_MHz": 0.866}}}, "structure": {"cell": {"a": 11.38, "b": 11.997, "c": 6.025}, "sites": [["Ca", "8j", 0.2488, 0.3722, 0], ["Ag", "4a", 0, 0, 0.25], ["Ag", "8j", 0.1392, 0.6227, 0], ["Al", "4b", 0.5, 0, 0.25], ["Al", "8g", 0, 0.253, 0.25], ["Al", "8j", 0.1361, 0.1226, 0]], "relaxed_in": "r²SCAN", "starting_structure": "a calculated one from the Alexandria database"}, "ground_state": {"method": "r²SCAN", "program": "dft", "energy_above_hull_meV_per_atom": 44, "magnetic_order": "none"}, "notes_on_the_results": {"notes": ["In 10²¹ V/m², Vzz comes out as −0.86 (asymmetry 0.15) at Ag1. That isn't given as a value, since it changes much with the k-points.", "At Al2, a coarser mesh of k-points changes the gradient by 7%.", "At Al3, a coarser mesh of k-points changes the gradient by 5%.", "By Löwdin's projections, Al1's p orbital along the axis of Vzz holds 0.94 electrons, and the two across it 0.77 each on average; Al2's p orbital along the axis of Vzz holds 0.86 electrons, and the two across it 0.76 each on average; Al3's p orbital along the axis of Vzz holds 0.86 electrons, and the two across it 0.85 each on average. These counts move charge from anions to cations, so they compare only between sites with like neighbours, and to about 0.03 electron. In our tests an imbalance of under 0.2 electron followed the gradient poorly.", "At Ca and Ag2, a coarser mesh of k-points may change the gradient by up to a quarter, or by 0.04 × 10²¹ V/m² where it is small."]}, "run_times": {"this_property": ["r²SCAN single point with electric field gradients, 2 runs (20 atoms): 12 s (540 k-points) and 12 s (256 k-points) on 16 vCPUs (AMD EPYC).", "r²SCAN single point (20 atoms, 256 k-points): 16 s on 16 vCPUs (AMD EPYC).", "Together these used 11 vCPU-minutes."]}}